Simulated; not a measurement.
{"reaction": "PHMe2 → PMe2 + H", "what": "Loss of H from dimethylphosphine as a radical, in the gas", "ligands": {"Me": "methyl"}, "about": "Each species is calculated as one uncharged molecule in vacuum, in its lowest form found, whatever its form in a real solid, liquid or vapour. Molecules are chosen to fill series, and some have never been made.", "series": ["Loss of H from MHMe2 as a radical, in the gas", "Loss of X from PMe2X as a radical, in the gas", "Loss of H from PHZ2 as a radical, in the gas"], "method": {"program": "Our DFT code, in Gaussian basis sets, with all electrons and scalar relativity (X2C).", "structures": "Shapes, conformers and spins were searched with the learned potential OrbMol-v2. The lowest few of each spin were then relaxed in PBE0-D3(BJ), which also gave the harmonic vibrations. That used x2c-TZVPPall on C and H, and the energies' basis on other atoms.", "energies": "Single points on those structures, each with a search for lower electronic states, in x2c-TZVPPall (quadruple zeta from K on) with added diffuse functions, and with no counterpoise correction. Open shells are unrestricted, and so is a singlet where that lowers it. Each species has the spin that is lowest in ωB97M-V, which is the main method. ωB97M(2) is a double hybrid.", "CCSD(T)": "On restricted Hartree–Fock orbitals, in x2c-TZVPPall, plus MP2's change on going to x2c-QZVPPall with added diffuse functions. Hf to Hg instead have cc-pwCVTZ-PP and cc-pwCVQZ-PP, with core potentials. The valence is correlated, with any shells just under it, and the rest is frozen. It isn't extrapolated to a complete basis.", "ωB97M-V in PySCF": "A repeat in a second code, PySCF, on the same structures, in def2-TZVPPD, which has core potentials beyond Kr and otherwise no relativity.", "thermal_terms": "An ideal gas at 1 bar, of rigid rotors with PBE0-D3(BJ)'s unscaled harmonic vibrations. The entropy of modes under about 100 cm⁻¹ is damped by Grimme's formula. Only one conformer counts, so entropies and free energies of floppy molecules are rough. All the methods share these terms, and the spin–orbit shift.", "charges_and_bond_orders": "Intrinsic charges and spin populations come from our DFT code's own form of intrinsic atomic orbitals, and bond orders are Wiberg–Mayer indices in similar orbitals.", "spin_orbit_coupling": "Only degenerate radicals' first-order lowering is counted, from their PBE0 orbitals, or for a free atom from our DFT code's built-in PBE atom."}, "check_against_measurements": "On 36 measured main-group bond enthalpies (nearly all to H, halogens or alkyls, and none of them to Ga or In), ωB97M-V is off by a mean of 10 kJ/mol (3.1%), and passes the marks that were set beforehand. Its changes between like molecules are 18% off, and 40 of the 40 clear ones have the right sign. The other methods' mean errors are PBE0-D3(BJ) 4.7% on 39, r²SCAN-D4 5.4% on 39, ωB97M(2) 3.3%, CCSD(T) 3.3% on 38. Cases that the two ωB97M functionals were probably fitted to don't count for those.", "check_of_the_search": "Of 139 random reactions that were searched again, with 2.5 times the effort and other random starts, 0 of 263 species and 2 of 32 saddles came out over 4 kJ/mol lower. The largest fall in a barrier was 41 kJ/mol (13%). The reaction enthalpies moved by a mean of 0.1 kJ/mol (0.04%). That leaves out 1 whose repeat hadn't ended.", "products_less_reactants": {"enthalpy_at_298_K_kJ_per_mol": {"ωB97M-V": 336.0, "PBE0-D3(BJ)": 320.0, "r²SCAN-D4": 319.2, "ωB97M(2)": 336.5, "CCSD(T)": 333.8, "ωB97M-V in PySCF": 336.6}, "agreement": "The 6 values agree on its sign. They span 17 kJ/mol, or 5% of ωB97M-V's.", "its_parts_kJ_per_mol": {"ωB97M-V electronic energy": 356.9, "spin–orbit shift": 0.0, "PBE0-D3(BJ) zero-point energy": -27.0, "heating to 298 K": 6.1}, "PBE0-D3(BJ)_entropy_at_298_K_J_per_mol_K": 115, "ωB97M-V_Gibbs_energy_at_1_bar_kJ_per_mol": {"298 K": 302, "500 K": 278, "700 K": 253}, "D3(BJ)_dispersion's_part_of_PBE0's_value_kJ_per_mol": 1.6}, "the_broken_bond_in_PBE0-D3(BJ)": {"ligand": "H", "distances_Å": {"P–H": 1.421}, "bond_order": 0.96, "relaxed_force_constant_N_per_m": 324, "ligand's_intrinsic_charge_e": -0.03, "ligand's_Bader_charge_e": -0.54, "electronic_energy_to_part_the_unrelaxed_fragments_kJ_per_mol": 342, "their_relaxation_afterwards_kJ_per_mol": {"the rest": -2, "the ligand": 0}}, "ceilings_on_the_rate": {"method": "A rough ceiling, as no path was searched: the equilibrium constant, times the rate at which the two products would rejoin if every collision of hard spheres 5 Å across did so, and at most kT/h. A barrier to rejoining, a change of spin or the need to line up makes the real rate lower, perhaps by powers of ten. It's the forward rate alone, in the high-pressure limit, so a small molecule at a reactor's pressure can be far slower, and a surface far faster. The rates aren't checked against measurements, and an error of 10 kJ/mol changes one 8-fold at 300 °C. The methods share their entropies, whose error can be tenfold too, and isn't in the spread.", "200 °C": {"log10_of_the_rate_per_s": {"ωB97M-V": -20.4, "PBE0-D3(BJ)": -18.7, "r²SCAN-D4": -18.6, "ωB97M(2)": -20.5, "CCSD(T)": -20.2}, "spread_across_methods_in_powers_of_ten": 1.9, "in_ωB97M-V": {"set_by": "the products' parting", "ΔH_kJ_per_mol": 339, "log10_of_the_prefactor_of_exp(−ΔH/RT)_per_s": 16.9}}, "300 °C": {"log10_of_the_rate_per_s": {"ωB97M-V": -14.0, "PBE0-D3(BJ)": -12.5, "r²SCAN-D4": -12.4, "ωB97M(2)": -14.0, "CCSD(T)": -13.8}, "spread_across_methods_in_powers_of_ten": 1.6, "in_ωB97M-V": {"set_by": "the products' parting", "ΔH_kJ_per_mol": 340, "log10_of_the_prefactor_of_exp(−ΔH/RT)_per_s": 17.0}}, "400 °C": {"log10_of_the_rate_per_s": {"ωB97M-V": -9.4, "PBE0-D3(BJ)": -8.2, "r²SCAN-D4": -8.1, "ωB97M(2)": -9.4, "CCSD(T)": -9.2}, "spread_across_methods_in_powers_of_ten": 1.3, "in_ωB97M-V": {"set_by": "the products' parting", "ΔH_kJ_per_mol": 341, "log10_of_the_prefactor_of_exp(−ΔH/RT)_per_s": 17.0}}}, "species": [{"species": "PHMe2", "name": "dimethylphosphine", "formula": "C2H7P", "spin": "singlet", "starts_relaxed": {"by the learned potential": 16, "by DFT, until clearly higher": 1}, "in_PBE0-D3(BJ)": {"bonds_to_the_centre": [{"ligand": "H", "count": 1, "distances_Å": {"P–H": 1.421}, "bond_order": 0.96, "relaxed_force_constant_N_per_m": 324, "ligand's_intrinsic_charge_e": -0.03}, {"ligand": "Me", "count": 2, "distances_Å": {"P–C": 1.844}, "bond_order": 1.0, "relaxed_force_constant_N_per_m": 287, "ligand's_intrinsic_charge_e": -0.17}], "angles_degrees": {"C–P–C": [100], "C–P–H": [97]}, "centre's_charge_e": {"intrinsic": 0.37, "Bader": 1.52}, "dipole_moment_D": 1.34, "highest_filled_level_eV": -6.68, "orbital_gap_eV": 6.46, "zero_point_energy_kJ_per_mol": 220.0, "entropy_at_298_K_J_per_mol_K": 293, "strongest_harmonic_infrared_bands_[cm⁻¹,km/mol]": [[962, 27], [1007, 27], [2375, 81], [3049, 28], [3138, 32]], "atoms_Å": "P 0.000 0.000 0.000; H -0.939 0.413 0.984; C 1.395 1.071 0.553; H 2.292 0.795 -0.004; H 1.603 0.983 1.621; H 1.168 2.112 0.319; C 0.479 -1.592 0.798; H 0.757 -1.477 1.846; H -0.350 -2.298 0.723; H 1.324 -2.017 0.253"}}, {"species": "PMe2", "name": "dimethylphosphorus", "formula": "C2H6P", "spin": "doublet", "⟨S²⟩_in_ωB97M-V": 0.753, "starts_relaxed": {"by the learned potential": 16, "by DFT, until clearly higher": 1}, "in_PBE0-D3(BJ)": {"bonds_to_the_centre": [{"ligand": "Me", "count": 2, "distances_Å": {"P–C": 1.839}, "bond_order": 1.02, "relaxed_force_constant_N_per_m": 285, "ligand's_intrinsic_charge_e": -0.17}], "angles_degrees": {"C–P–C": [98]}, "centre's_charge_e": {"intrinsic": 0.34, "Bader": 1.01}, "centre's_intrinsic_spin_population": 0.97, "dipole_moment_D": 1.52, "highest_filled_level_eV": -5.94, "orbital_gap_eV": 3.81, "zero_point_energy_kJ_per_mol": 193.1, "entropy_at_298_K_J_per_mol_K": 293, "strongest_harmonic_infrared_bands_[cm⁻¹,km/mol]": [[718, 21], [967, 27], [1459, 22], [3030, 22], [3103, 15]], "atoms_Å": "P 0.000 0.000 0.000; C 0.549 -0.385 -1.713; H -0.306 -0.633 -2.349; H 1.062 0.476 -2.142; H 1.233 -1.237 -1.720; C -0.792 -1.613 0.393; H -1.197 -1.593 1.405; H -0.068 -2.429 0.323; H -1.608 -1.826 -0.304"}}, {"species": "H", "name": "hydrogen atom", "formula": "H", "smiles": "[H]", "spin": "doublet", "⟨S²⟩_in_ωB97M-V": 0.75}], "run_times": ["search over shapes, conformers and spins, with the learned potential OrbMol-v2, 2 runs (9 to 10 atoms): 14 to 19 s each on 4 vCPUs (AMD EPYC).", "PBE0-D3(BJ) relaxations and vibrations, in our DFT code, 3 runs (1 to 10 atoms): 4 to 53 s each on 4 vCPUs (AMD EPYC, Intel Xeon).", "single points in four functionals, with PBE0's charges and bond orders, in our DFT code, 3 runs (1 to 10 atoms): 7 to 57 s each on 4 vCPUs (AMD EPYC, Intel Xeon).", "CCSD(T) in a triple-zeta basis, and MP2 in a quadruple-zeta one, in our DFT code, 2 runs (9 to 10 atoms): 15 to 36 s each on 8 vCPUs (AMD EPYC).", "CCSD(T) in a triple-zeta basis, and MP2 in a quadruple-zeta one, in our DFT code (1 atoms): 2 s on 4 vCPUs (AMD EPYC).", "PBE0-D3(BJ) single points of the two unrelaxed fragments, in our DFT code (9 atoms): 5 s on 4 vCPUs (AMD EPYC)."]}